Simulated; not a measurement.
{"formula": "YMn2Al2C", "space_group": "P4/mmm", "property": "optical response and colour of a metal", "method": {"name": "r²SCAN", "program": "dft", "known_error": "In our tests on 21 metals, its reflectance near 633 nm missed the measured one by 4 percentage points in the median, but by 19 to 28 in copper, TiN and AuAl₂, and in an earlier test by 38 in VN."}, "notes": ["The spectrum is that of independent particles, without local fields or spin–orbit coupling. The free electrons' damping isn't calculated, but taken as 0.1 eV. The transitions between bands are smeared by 0.1 eV, and their lifetimes, which would smooth peaks and dips, are left out.", "A reflectance is a flat surface's at normal incidence, and the colour is that of its mirror reflection in daylight. They and ε are means over polarisations. The film is free-standing and has that mean ε, and the sunlight is AM1.5G. The sphere is far smaller than the wavelength, and a value for a range is a mean over photon energy.", "These are the figures of the magnetic order that is given, and can change much with that order. The plasma energy and colour can be far off if the moments are false.", "The lowest plasmon is taken as the first energy at which ε₁ rises through zero with an ε₂ under 2, or under 5 if that zero is sharp. The strongest peak of energy loss can lie far higher. Over 8 eV ε₁ often grazes zero, so the plasmon can be many eV wide, and another zero could have counted. Its energy hasn't been tested against measurement.", "The remaining notes are on the crystal's structure and ground state.", "r²SCAN can give a metal moments that are too large, or that the real one lacks, and can choose the wrong order."], "structure": {"cell": {"a": 4.021, "c": 5.651}, "sites": [["Y", "1a", 0, 0, 0], ["Mn", "2e", 0, 0.5, 0.5], ["Al", "2h", 0.5, 0.5, 0.2234], ["C", "1b", 0, 0, 0.5]], "relaxed_in": "r²SCAN", "starting_structure": "a calculated one from the Alexandria database"}, "values": {"unscreened_plasma_energy_of_free_electrons_eV": 2.81, "least_unscreened_plasma_energy_over_polarisations_eV": 2.69, "polarisation_of_plasmon_and_onset": "none, as they are those of the mean ε", "lowest_plasmon_eV": 15.56, "interband_onset_eV": null, "reflectance_percent": {"450 nm": 45, "550 nm": 48, "633 nm": 55, "650 nm": 56}, "permittivity_at_633_nm": {"ε1": -2.0, "ε2": 19}, "interband_ε2": {"0.5 eV": 66, "0.75 eV": 28, "1 eV": 34, "1.25 eV": 25, "1.5 eV": 21, "2 eV": 18, "3 eV": 14, "5 eV": 7.9}, "plasmonic_quality_−ε1/ε2_at_633_nm": 0.1, "colour_CIELAB": {"L*": 75, "a*": 4, "b*": 4, "C*": 6}, "sunlight_absorbed_by_an_opaque_piece_percent": 46, "daylight_through_a_10_nm_film_percent": 29, "width_of_hyperbolic_range_eV": 0.0, "absorption_of_a_small_sphere_in_water_um2_per_um3": {"400 to 700 nm": 16, "700 to 1350 nm": 5.5}, "mean_interband_ε2_from_800_to_2500_nm": 31}, "ground_state": {"method": "r²SCAN", "program": "dft", "energy_above_hull_meV_per_atom": 101, "magnetic_order": "antiferromagnetic"}, "notes_on_the_results": {"notes": ["The free electrons' plasma energy is 2.81 eV (2.9 across c and 2.7 along c). The mean ε₁ first rises through zero at 0.78 eV, but with an ε₂ of 29 that is too damped to count as a plasmon. The lowest zero that is sharp, or has little loss, is the plasmon at 15.56 eV.", "The mean ε₂ of the transitions between bands is already over 1 at 0.3 eV, the lowest energy that is looked at, so no onset is given. A clear window, in which it stays under 1 just above the plasmon, is looked for only where the plasmon lies under 5 eV.", "At 633 nm, depending on the polarisation, it reflects 56% across c and 54% along c, a contrast of 2 points.", "The absorption of a small sphere of it in water has no strong, clear peak between 0.5 and 5 eV, but rises to 57 μm² per μm³ by 5 eV. The sphere's plasmon needs ε₁ near −3.5 and a small ε₂.", "From 3.85 eV to 5.47 eV, ε₁ is negative for one polarisation and positive for another, and that is the widest of several such stretches. But to count as hyperbolic it has to be larger in size than ε₂ in both, and no such range is 0.05 eV wide. Within that stretch it comes nearest at 5.12 eV, where ε is 1.1 + 8.2i across c and −2.9 + 6.7i along c."]}, "run_times": {"this_property": ["r²SCAN single point with independent-particle optics (12 atoms, 432 k-points, 138 bands, k·p interpolation between the k-points, spin-polarised): 60 s on 16 vCPUs (AMD EPYC)."]}}